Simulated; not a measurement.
{"formula": "TbErAg2Se4", "space_group": "Cmm2", "property": "point defect", "of": {"defect": "Mg on Tb's site"}, "method": {"name": "r²SCAN supercell at one k-point, searched from several starting structures in PBEsol, corrected for its size, and set against HSE06's band edges", "program": "VASP 6.6.1, with our DFT code for the band edges and the permittivity, and pydefect 0.10.1 for the correction", "known_error": "Twenty-four acceptors' levels were 0.26 eV from measured ones on average, and mostly too deep; formation energies were 0.5 eV off for Schottky and Frenkel pairs, nearly all in halides, and a like calculation of neutral oxygen vacancies was 0.8 eV off."}, "notes": ["Charges from +1 to −1 were calculated, in a supercell of 48 atoms whose images lie 9.6 Å apart. There, at one mean-value k-point, away from Γ, VASP relaxed eight defect structures with PBEsol, and then, with r²SCAN, the best at each charge that the defect held. A relaxation stops, often at its first step in the second functional, once it is predicted to gain under 4 meV more in the first or 8 meV in the second, and that gain is counted. One that runs out of steps may have up to 50 meV left. The size correction (after Kumagai and Oba) uses a static permittivity of 17.3 to 17.9 by axis.", "Only the nearest neighbours are listed, so longer bonds may be left out.", "The remaining notes are on the crystal's structure and ground state.", "Tb and Er are calculated as trivalent, with their 4f electrons held in the core, so those moments and levels are left out. Their PAW files are pslibrary's, regenerated with an added f projector that was set by agreement with VASP.", "r²SCAN puts Cu's and Ag's filled d levels too high, so such a compound's gap is typically 0.6 to 1.1 eV too narrow, and can close."], "structure": {"cell": {"a": 9.553, "b": 9.552, "c": 4.262}, "sites": [["Ag", "4c", 0.25, 0.25, 0], ["Tb", "2a", 0, 0, 0.2108], ["Er", "2b", 0, 0.5, 0.7845], ["Se", "4d", 0.204, 0, 0.7191], ["Se", "4e", 0, 0.3005, 0.2757]], "relaxed_in": "r²SCAN", "starting_structure": "a calculated one from the Open Quantum Materials Database"}, "values": {"host_band_gap_eV": 1.82, "stable_charges": [0, -1], "transition_levels": [{"charges": "0/-1", "above_valence_band_eV": 0.02, "below_conduction_band_eV": 1.8, "kind": "shallow acceptor"}], "formation_energy_with_fermi_level_at_valence_band_top_eV": {"0": 0.77, "-1": 0.8}, "formation_energy_with_fermi_level_in_mid_gap_eV": -0.11, "growth_for_these_energies": {"favours_the_defect": "most", "chemical_potentials_from_elements_at_0_K_eV": {"Mg": -2.9, "Tb": -5.5}, "in_equilibrium_with": ["solid ErAgSe₂ (structure by analogy)", "solid AgSe₂ (structure by analogy)", "solid Ag₂Se from the Materials Project", "solid MgSe from the Materials Project"]}}, "ground_state": {"method": "r²SCAN", "program": "our DFT code", "energy_above_hull_meV_per_atom": 0, "magnetic_order_without_4f_moments": "none"}, "notes_on_the_results": {"notes": ["Aligned by the mean electrostatic potential, HSE06's valence-band top lies 0.30 eV below r²SCAN's, and its conduction-band bottom 0.17 eV above r²SCAN's, whose gap is 1.35 eV with the supercell's settings. The 4f electrons of Tb and Er are held in the core, so any band edge, level or trapping that they would bring is left out. Unless it is said below, a deep level stays put while those edges move, so its depth changes by that edge's shift.", "The level (0/−1) is shallow: no deeper state of its hole was found by a search that began in PBEsol, and a hydrogen-like model with a calculated band mass of 0.56 free-electron masses binds it by roughly 0.024 eV.", "At a charge of −1, it has 6 Se at 2.81 to 2.85 Å, where Tb had 6 Se at 2.86 to 2.91 Å.", "With the Fermi level less than 1.02 eV below the conduction-band bottom its energy is below zero, so it would form until it had pushed the Fermi level back."]}, "run_times": {"this_property": ["Our DFT code, r²SCAN single point (8 atoms, 48 k-points): 22 s on 4 vCPUs (Intel Xeon).", "Our DFT code, HSE06 single point with band energies (8 atoms, 105 k-points, bands at 3 k-points): 94 s on 16 vCPUs (AMD EPYC).", "Our DFT code, r²SCAN single point with band energies (8 atoms, 108 k-points, bands at 4 k-points): 29 s on 4 vCPUs (Intel Xeon).", "Our DFT code, r²SCAN DFPT Γ-point phonons, permittivity and Born charges with their ground state (8 atoms, 128 k-points, 1,024-point k-mesh for the field's response in a reduced basis): 8.3 min on 16 vCPUs (Intel Xeon).", "pydefect, finite-size charge corrections, 8 runs: 2 s each on 4 vCPUs (Intel Xeon), summing to 16 s.", "Its runs, timed or not, include those on the perfect crystal, and any on an element, but not those behind its hull of competing phases."]}}